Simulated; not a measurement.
{"formula": "C8H9IO2", "space_group": "Cmc2_1", "property": "band gap under pressure", "method": {"name": "r²SCAN+rVV10, from cells of slightly less and more volume with the shape and atoms relaxed, at 0 K", "program": "dft", "known_error": "In our tests of r²SCAN on nine mostly stiff crystals without moments, the gap's dE/d ln V was on average 1.0 eV from the measured one and its dE/dP 7 meV per GPa, though a soft crystal's error per GPa can be many times that."}, "notes": ["Its molecules, chains or layers are only weakly bound to one another, so the modulus, and any slope per GPa, is rough.", "The slopes leave out spin–orbit coupling, which can change them.", "The remaining notes are on the crystal's structure and ground state.", "In a crystal of molecules, the gap in r²SCAN+rVV10 was typically 35 to 45% narrower than by G₀W₀ in our tests."], "values": {"gap_slope_with_pressure_meV_per_GPa": -164, "gap_slope_with_log_volume_eV": 1.83, "least_direct_gap_slope_with_log_volume_eV": 1.31, "hydrostatic_bulk_modulus_GPa": 11.2}, "structure": {"cell": {"a": 12.228, "b": 8.505, "c": 8.248}, "sites": [["C", "4a", 0, 0.0546, 0], ["C", "4a", 0, 0.2913, 0.2306], ["C", "8b", 0.0991, 0.1129, 0.0556], ["C", "8b", 0.0996, 0.2327, 0.1718], ["C", "8b", 0.2069, 0.2611, 0.669], ["H", "4a", 0, 0.0381, 0.4098], ["H", "8b", 0.1429, 0.1951, 0.7302], ["H", "8b", 0.1752, 0.0666, 0.0087], ["H", "8b", 0.2021, 0.2421, 0.5383], ["H", "8b", 0.1975, 0.3862, 0.6957], ["O", "8b", 0.1919, 0.2972, 0.2322], ["I", "4a", 0, 0.4639, 0.4115]], "relaxed_in": "r²SCAN+rVV10", "starting_structure": "a measured one from the Crystallography Open Database"}, "ground_state": {"method": "r²SCAN+rVV10", "program": "dft", "energy_above_hull_meV_per_atom": 241, "band_gap_eV": 3.73, "band_gap_with_spin_orbit_eV": 3.69, "magnetic_order": "none"}, "notes_on_the_results": {"notes": ["With 2% less and more volume (steps of 0.02 in ln V), and the shape and atoms relaxed, the pressure changes by +0.24 and −0.21 GPa, which is a bulk modulus of 11.2 GPa. Each 1% of volume changes a by 0.34%, b by 0.31% and c by 0.35%.", "The r²SCAN+rVV10 gap changes by −37 meV when squeezed and by +36 meV when stretched, so dE/d ln V is 1.83 eV and dE/dP is −163.5 meV per GPa.", "The least direct gap changes by −27 meV when squeezed and by +26 meV when stretched, so its dE/d ln V is 1.31 eV and its dE/dP is −117.2 meV per GPa.", "The remaining notes are on the crystal's structure and ground state.", "Its volume ends 7% smaller than in the measured structure from which it began. The calculation leaves out thermal and zero-point expansion."]}, "run_times": {"this_property": ["r²SCAN+rVV10 relaxation in a fixed cell, 8 runs (40 atoms, 90 k-points): from 17 s (1 step) to 77 s (5 steps) on 16 vCPUs, summing to 5.8 min.", "r²SCAN+rVV10 single point with band energies, 3 runs (40 atoms, 3×3×3 k-mesh, bands at 27 k-points): 8 to 16 s each on 16 vCPUs, summing to 38 s.", "Together these used 1.7 vCPU-hours."]}}